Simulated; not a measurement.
{"formula": "Rb2Zn3ScF12", "space_group": "R-3m", "property": "orbital make-up of the electronic states", "method": {"name": "r²SCAN, with Löwdin's projections of the states", "program": "our DFT code", "known_error": "In our tests on 61 crystals, our DFT code and VASP agreed within 0.05 eV on a centre and 1 point on a share nine times in ten, but another choice of orbitals often changes a share by 10 to 60% of itself, and typically moves a centre by 0.1 eV, or by 0.3 for an early metal's d and 0.7 for a metal's p."}, "notes": ["Our DFT code projects the states on free atoms' orbitals, made orthogonal by Löwdin's method, and our own script averages over energy, so counts and shares are approximate."], "caution": "The crystal's structure or ground state is in some doubt; see the notes after the results.", "structure": {"cell": {"a": 7.232, "c": 18.575}, "sites": [["Rb", "6c", 0, 0, 0.3846], ["Zn", "9d", 0.5, 0, 0.5], ["Sc", "3a", 0, 0, 0], ["F", "18h", 0.1311, 0.8689, 0.1846], ["F", "18h", 0.135, 0.865, 0.9411]], "relaxed_in": "r²SCAN", "starting_structure": "a calculated one from the Alexandria database"}, "values": {"filled_shells": null, "shares_at_the_fermi_level_percent": null}, "ground_state": {"method": "r²SCAN", "program": "our DFT code", "energy_above_hull_meV_per_atom": 10, "magnetic_order": "none"}, "notes_on_the_results": {"notes": ["A run for this analysis departs from the ground state's: a moment differs by 0.23 μB. So one of the two isn't converged, or they are in different states. For that reason its figures, which follow, don't count as the crystal's values. Filled states per atom, of the shells that this analysis covers, with their centre, and in brackets their mean energies around the 10% and the 90% mark: Rb 4p, 6.0 electrons at −8.13 eV (−8.19 to −8.06); Zn 3d, 9.8 electrons at −3.57 eV (−5.04 to −1.07); Sc 3d, 1.0 electrons at −2.85 eV (−4.45 to −1.67); F 2p, 5.7 electrons at −2.37 eV (−4.67 to −0.97). Energies are from the Fermi level, and states are counted down to −12 eV, or −17 for Rb 4p and Zn 3d. A shell may have gaps between its marks, and a little weight in a distant band can pull either one far out. The d shell of Sc is wide enough to take in part of its neighbours' states, so its count can be too high.", "A run for this analysis departs from the ground state's: a moment differs by 0.23 μB. So one of the two isn't converged, or they are in different states. For that reason its figures, which follow, don't count as the crystal's values. States at the Fermi level, per eV and per atom of each element: Zn 3d 0.449, Sc 3d 0.008 and F 2p 0.186. So the states there are 37% Zn 3d, 61% F 2p and 1% in other orbitals. All the states, of both spins, per eV and atom: 0.202 at the Fermi level. Below it they average 0.193 over 0.3 eV and 0.694 over 1.5 eV, and above it 0.139 and 0.037. Within 1.5 eV of the Fermi level, and averaged over about 0.1 eV, that density is highest (1.74) at the lower end of that range. It is lowest (0.000) at the upper end of that range. The empty d shell of Rb isn't projected on, though those of Ca, Sr and Ba are. So the other atoms' figures take in part of that weight, and can read up to about a fifth higher than they would beside one of those three.", "The remaining notes are on the crystal's structure and ground state.", "The ground state's Fermi level lies about 0.4 eV below a gap of about 5.5 eV, with 1 hole between them for every 18 atoms.", "By the formula's charges, its anions' p bands have holes, which r²SCAN tends to spread too far. A real crystal would probably trap those, on single anions or between two, and so have a gap."]}, "run_times": {"this_property": ["Our DFT code, r²SCAN single point with density of states, 3 runs (18 atoms, 11×11×11 k-mesh for the density of states, spin-polarised): from 92 s (6×6×6 k-mesh) to 7.3 min (9×9×9 k-mesh) on 16 vCPUs, summing to 12 min."]}}